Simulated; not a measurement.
{"formula": "MnFe3", "space_group": "P-6m2", "property": "optical response and colour of a metal", "method": {"name": "r²SCAN", "program": "dft", "known_error": "In our tests on 21 metals, its reflectance near 633 nm missed the measured one by 4 percentage points in the median, but by 19 to 28 in copper, TiN and AuAl₂, and in an earlier test by 38 in VN."}, "notes": ["The spectrum is that of independent particles, without local fields or spin–orbit coupling. The free electrons' damping isn't calculated, but taken as 0.1 eV. The transitions between bands are smeared by 0.1 eV, and their lifetimes, which would smooth peaks and dips, are left out.", "A reflectance is a flat surface's at normal incidence, and the colour is that of its mirror reflection in daylight. They and ε are means over polarisations. The film is free-standing and has that mean ε, and the sunlight is AM1.5G. The sphere is far smaller than the wavelength, and a value for a range is a mean over photon energy.", "These are the figures of the magnetic order that is given, and can change much with that order. The plasma energy and colour can be far off if the moments are false.", "The lowest plasmon is taken as the first energy at which ε₁ rises through zero with an ε₂ under 2, or under 5 if that zero is sharp. The strongest peak of energy loss can lie far higher.", "The remaining notes are on the crystal's structure and ground state.", "r²SCAN puts the magnetic metals Cr, Fe and Co too low in energy beside many of their compounds, so one that has been made can seem unstable, most of all where that element is among its competing phases.", "r²SCAN can give a metal moments that are too large, or that the real one lacks, and can choose the wrong order."], "caution": "The crystal's structure or ground state is in some doubt; see the notes after the results.", "structure": {"cell": {"a": 2.607, "c": 8.757}, "sites": [["Mn", "1a", 0, 0, 0], ["Fe", "1b", 0, 0, 0.5], ["Fe", "2h", "1/3", "2/3", 0.25]], "relaxed_in": "r²SCAN", "starting_structure": "a calculated one from the Alexandria database"}, "values": {"unscreened_plasma_energy_of_free_electrons_eV": 6.23, "least_unscreened_plasma_energy_over_polarisations_eV": 6.06, "polarisation_of_plasmon_and_onset": "along c", "lowest_plasmon_eV": 6.65, "interband_onset_eV": null, "reflectance_percent": {"450 nm": 54, "550 nm": 55, "633 nm": 55, "650 nm": 55}, "permittivity_at_633_nm": {"ε1": -1.5, "ε2": 19}, "interband_ε2": {"0.5 eV": 40, "0.75 eV": 25, "1 eV": 18, "1.25 eV": 16, "1.5 eV": 16, "2 eV": 19, "3 eV": 15, "5 eV": 5.8}, "plasmonic_quality_−ε1/ε2_at_633_nm": 0.08, "colour_CIELAB": {"L*": 79, "a*": 0, "b*": 0, "C*": 0}, "sunlight_absorbed_by_an_opaque_piece_percent": 37, "daylight_through_a_10_nm_film_percent": 24, "width_of_hyperbolic_range_eV": 0.0, "absorption_of_a_small_sphere_in_water_um2_per_um3": {"400 to 700 nm": 15, "700 to 1350 nm": 6.5}, "mean_interband_ε2_from_800_to_2500_nm": 21}, "ground_state": {"method": "r²SCAN", "program": "dft", "energy_above_hull_meV_per_atom": 193, "magnetic_order": "ferromagnetic"}, "notes_on_the_results": {"notes": ["The free electrons' plasma energy is 6.23 eV (6.3 across c and 6.1 along c). The plasmon is given for light polarised along c, since no other principal axis has a lower one. That polarisation's ε₁ first rises through zero at 1.94 eV, but with an ε₂ of 18 that is too damped to count as a plasmon. The lowest zero that is sharp, or has little loss, is the plasmon at 6.65 eV. By axis, the lowest plasmons are: none under 8 eV (a zero at 2.18 eV is too damped) across c and 6.65 eV (a zero at 1.94 eV is too damped) along c.", "Up to 8 eV, the mean ε₂ of the transitions between bands has a local peak of 4.6 at 7.6 eV. For light polarised along c, the ε₂ of the transitions between bands is already over 1 at 0.3 eV, the lowest energy that is looked at, so no onset is given. A clear window, in which it stays under 1 just above the plasmon, is looked for only where the plasmon lies under 5 eV.", "At 633 nm, depending on the polarisation, it reflects 56% across c and 52% along c, a contrast of 3 points by the unrounded values.", "The absorption of a small sphere of it in water has no strong, clear peak between 0.5 and 5 eV, but rises to 90 μm² per μm³ by 5 eV. The sphere's plasmon needs ε₁ near −3.5 and a small ε₂.", "From 6.66 eV to 7.02 eV, ε₁ is negative for one polarisation and positive for another, and that is the widest of several such stretches. But to count as hyperbolic it has to be larger in size than ε₂ in both, and no such range is 0.05 eV wide. Within that stretch it comes nearest at 6.73 eV, where ε is −0.44 + 2.9i across c and 0.44 + 2.7i along c.", "The remaining notes are on the crystal's structure and ground state.", "Another structure of this formula, one from the Materials Project in space group P4/mmm, lies 113 meV per atom below the crystal."]}, "run_times": {"this_property": ["r²SCAN single point with independent-particle optics (4 atoms, 5,000 k-points, 78 bands, k·p interpolation between the k-points, spin-polarised): 5.3 min on 4 vCPUs (Intel Xeon)."]}}